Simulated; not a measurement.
{"formula": "BaScOsO6", "space_group": "P312", "property": "magnetic ground state among collinear orders", "method": {"name": "r²SCAN", "program": "dft", "known_error": "On oxides and halides that come out as metals without a U in our tests, it told rightly whether a magnet has a net moment or is an antiferromagnet in 25 of 44, and gave moments to 32 of 38 that have no magnetic order. Its competing phases and elements may have used any of our builds. Put on one zero, their energies agreed within 0.13 meV per atom in nine of ten, but about one magnetic run in fifty ended in another state."}, "notes": ["The moments are spins alone, and a site's is that within a sphere whose radius is about 0.4 of its atom's shortest bond. That holds only a third to three quarters of a 4d or 5d ion's spin.", "The values with spin–orbit coupling rest on a further run, with no atom moved and the spins started along c. All the others leave it out.", "The polarisation is averaged over about 0.1 eV.", "Without a U, r²SCAN can turn an insulating oxide or halide with moments into a metal.", "The magnetic orders were compared without spin–orbit coupling, which is strong on Os, and can change which is lowest.", "r²SCAN can give a metal moments that are too large, or that the real one lacks, and can choose the wrong order."], "caution": "Some of these results are doubtful; see the notes after them.", "values": {"magnetic_order": "ferromagnetic", "kind_of_order_is_decided_in_this_method": false, "net_moment_μB_per_formula_unit": 1.0, "magnetisation_T": 0.084, "site_moments_μB": {"Os": 0.45, "O": 0.04}, "spin_polarisation_at_fermi_level_percent": 100, "whole_band_gap_of_the_insulating_spin_eV": 2.0, "with_spin_orbit": {"sizes_of_spin_moments_μB": {"Os": 0.4}, "net_spin_moment_μB_per_formula_unit": 0.89}, "without_it_on_the_same_k_points": {"sizes_of_spin_moments_μB": {"Os": 0.45}, "net_spin_moment_μB_per_formula_unit": 1.0}, "list_of_orders": [{"order": "parallel spins", "energy_meV_per_magnetic_atom": 0}, {"order": "spins opposed in none of the Os–Os pairs at 5.35 Å and all at 5.63 Å", "energy_meV_per_magnetic_atom": 1.4}, {"order": "spins opposed in 2/3 of the Os–Os pairs at 5.35 Å and all at 5.63 Å", "energy_meV_per_magnetic_atom": 8.0}, {"order": "spins opposed in 2/3 of the Os–Os pairs at 5.35 Å and half at 5.63 Å", "energy_meV_per_magnetic_atom": 10.2}]}, "structure": {"cell": {"a": 5.348, "c": 5.632}, "sites": [["Ba", "1a", 0, 0, 0], ["Sc", "1d", "1/3", "2/3", 0.5], ["Os", "1f", "2/3", "1/3", 0.5], ["O", "6l", 0.3997, 0.028, 0.6924]], "relaxed_in": "r²SCAN", "starting_structure": "a calculated one from the Alexandria database"}, "ground_state": {"method": "r²SCAN", "program": "dft", "energy_above_hull_meV_per_atom": 53}, "notes_on_the_results": {"notes": ["By their coarse meshes of k-points, the list's energies can be several meV off.", "The magnetic order is undecided, since the lowest states are too close to rank with confidence. One of them has opposed spins and no net moment, and the values are for another.", "This is the lowest state found from eight collinear starts. The list's distances and energies, per Os, are from rougher runs with fewer k-points, on the structure relaxed from parallel spins. With the full k-points, and relaxed only where that promised a gain, the best other state lies 1.0 meV per Os higher. The list leaves out further states, from +12.1 up.", "The Os ions lie on a symmetry axis and, by a rough count from the net moment, may have their d level partly filled. Uniform strains that split it led to no clearly lower state, but no run started from a Jahn–Teller distortion that alternates from ion to ion. So r²SCAN could have missed a gap that needs such a distortion, or an order of the orbitals or charges.", "It is a half-metal, with its gap in the minority spin."]}}